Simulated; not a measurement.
{"formula": "RbAuUSe3", "space_group": "Cmcm", "property": "electric field gradients and quadrupole couplings", "method": {"name": "r²SCAN+rVV10", "program": "dft", "known_error": "In our tests on 74 crystals, none a known magnet or with a U, 83 quadrupole couplings lay typically 10% from the measured ones, but small ones can be far off, and in four salts with nearly degenerate d orbitals Fe's Mössbauer splittings were mostly 1.6 to 3 times too large."}, "notes": ["The gradients are for atoms at rest. Vzz is the tensor's principal value of largest size. A coupling is the size of eQVzz/h, for the isotope's tabulated quadrupole moment Q (Stone, IAEA, INDC(NDS)-0833, 2021). A site's number counts its element's sites in the structure's order. The gradients are calculated with harder PAW data than usual, which can change the gradients at elements other than Au by about a tenth.", "Spin–orbit coupling is left out, which can move the gradients at and beside Au and U. In our tests it moved some heavy elements' by next to nothing, and Bi's in Bi₂Se₃ by over half.", "The gradients are those of the magnetic state, whose order, uneven filling of the orbitals or slight distortion can give a site a gradient or an asymmetry that the structure's symmetry forbids. Where it makes a site's atoms differ, the largest is given. An NQR line leaves out the hyperfine field of that order, which would split it.", "The remaining notes are on the crystal's structure and ground state.", "A partly filled 5f shell has several states in r²SCAN, and a calculation can end in one that is up to 0.1 eV per atom above the lowest, with another gap and another ranking of the magnetic orders.", "The ground state's moments on uranium are the spins alone, without the orbital moments that spin–orbit coupling brings. The real moments on uranium, and their order, may be quite different, or they may vanish.", "r²SCAN puts the filled 5f levels of uranium too high and the empty ones too low, so the real gap may be much wider than r²SCAN's.", "The ground state leaves out spin–orbit coupling, which may narrow its gap.", "r²SCAN+rVV10 can choose the wrong magnetic order, or give one to a crystal that really has none."], "caution": "Some of these results are doubtful; see the notes after them.", "values": {"sites": {"Rb": {"Vzz_1e21_V_per_m2": 1.84, "asymmetry": 0.58, "isotope": "87Rb", "quadrupole_coupling_size_MHz": 5.94, "highest_NQR_line_MHz": 3.13}, "U": {"Vzz_1e21_V_per_m2": null}, "Se1": {"Vzz_1e21_V_per_m2": -13.8, "asymmetry": 0.83}, "Se2": {"Vzz_1e21_V_per_m2": 20.2, "asymmetry": 0.12}}}, "structure": {"cell": {"a": 4.171, "b": 15.013, "c": 10.738}, "sites": [["Rb", "4c", 0, 0.2517, 0.25], ["Au", "4c", 0, 0.5442, 0.25], ["U", "4a", 0, 0, 0], ["Se", "4c", 0, 0.9336, 0.25], ["Se", "8f", 0, 0.3707, 0.5438]], "relaxed_in": "r²SCAN+rVV10", "starting_structure": "a calculated one from the Materials Project"}, "ground_state": {"method": "r²SCAN+rVV10", "program": "dft", "energy_above_hull_meV_per_atom": 0, "magnetic_order": "ferromagnetic", "kind_of_order_is_decided_in_this_method": false}, "notes_on_the_results": {"notes": ["In 10²¹ V/m², Vzz comes out as +21.4 (asymmetry 0.08) at U. That isn't given as a value, since the f shell may be partly filled, and this calculation can't be relied on for which of its orbitals are filled.", "By Löwdin's projections, Au's d orbitals hold 9.69 electrons, and dxy + dx²−y² − (dxz + dyz)/2 − dz² is +0.07, with z along the axis of Vzz. These counts move charge from anions to cations, so they compare only between sites with like neighbours, and to about 0.03 electron. A positive imbalance makes Vzz more positive, but uneven p orbitals, which aren't counted, often outweigh it.", "Where the asymmetry is near 1, Vzz's sign and axis say little.", "The remaining notes are on the crystal's structure and ground state.", "The magnetic order is undecided, since the lowest states are too close to rank with confidence.", "The magnetic order is in doubt, since the runs that ranked the orders may have filled the orbitals differently."]}, "run_times": {"this_property": ["r²SCAN+rVV10 single point with electric field gradients (12 atoms, 120 k-points, spin-polarised, 800 eV cutoff): 7.9 min on 16 vCPUs (AMD EPYC).", "r²SCAN+rVV10 single point (12 atoms, 120 k-points, spin-polarised): 2.9 min on 16 vCPUs (AMD EPYC).", "Together these used 2.9 vCPU-hours."]}}